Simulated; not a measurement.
{"material": "amorphous Si₀.₆La₀.₄O₁.₈ on GaN", "family": "amorphous insulators on GaN and silicon carbide", "design": {"channel": "GaN", "host": "Si", "guest": "La", "share": 0.4, "nitrogen": 0}, "what": "one cell of amorphous Si₀.₆La₀.₄O₁.₈", "formula": "La16O72Si24", "method": "Quenched from the melt with the learned potential PET-MAD, which also gave the vibrations, and relaxed with its cell in r²SCAN (our DFT code). The gap with vibrations is from one snapshot, so its difference from the gap at rest is noisy. A gap is at Γ. It passes over one filled level for every 20 anions, and up to as many empty ones that are spread over fewer than ten atoms. The optical permittivity is from r²SCAN in VASP.", "check_against_measurements": {"summary": "Barriers for holes were compared with 18 photoemission values from three groups, mostly of simple oxides on GaN. A change of insulator within one group's values was 0.63 eV off, against 1.03 eV for predicting no change, but among the metal oxides alone it was hardly better than predicting no change. Barriers for electrons failed the same check (1.6 eV off, no better than no change), and oxynitrides, the interface's own dipole and the other properties are unchecked.", "properties": {"barrier for holes": {"bar": "missed, with an error in a change of 0.63 eV, where 0.5 was allowed and predicting no change gives 1.03", "least_change_taken_as_resolved": "0.65 eV"}}, "failed": {"barrier for electrons": "an error in a change of 1.63 eV, against a bar of 0.50 and 1.60 for predicting no change"}}, "known_limit": "Against 12 measured cases on GaN and SiC, ten of this method's conduction edges were within about 0.8 eV, as often high as low. MgO's was about 3 eV too low, and that of an oxide of Al and Ti 1.5 eV too high. So a change in the barrier for electrons between insulators was no better than predicting none.", "caveats": ["By our own rule, a cell is partly crystallised if its cations' strongest Bragg peak is over half a perfect crystal's. Glassy ones have 0.15 to 0.4 of it, and some lie between.", "The hybrid's gaps of these glasses can miss those of real films by about 2 eV either way. Silica's is 9.9 eV against a measured 8.9 (Afanas'ev and Stesmans, 2000), and MgO's barriers on GaN are 2.3 eV for holes and 0.1 for electrons, against a measured 1.2 and 2.8 (Supardan and colleagues, 2019)."], "quench_ps": 13.8, "partly_crystallised": false, "density_g_cm3": 4.139, "optical_permittivity_zz": 2.949, "gap_ev": {"r2scan": 4.803, "hse06": 5.805, "dielectric_dependent_pbe0": 7.414, "dielectric_dependent_pbe0_with_vibrations": 7.343}, "cations": {"La": {"anions_around": 7.25, "median_bond_angstrom": 2.531}, "Si": {"anions_around": 4.0, "median_bond_angstrom": 1.627}}, "largest_force_left_ev_angstrom": 0.058, "structure_from_learned_potential": {"lattice_angstrom": [[11.751, 0.0, 0.0], [0.0, 11.751, 0.0], [0.0, 0.0, 11.751]], "sites_fractional": [["O", 0.5329, 0.5138, 0.7283], ["O", 0.975, 0.3365, 0.8285], ["O", 0.5604, 0.3935, 0.3628], ["Si", 0.6587, 0.4452, 0.4469], ["O", 0.3351, 0.3345, 0.0098], ["Si", 0.1194, 0.2023, 0.1643], ["Si", 0.3447, 0.6531, 0.5254], ["O", 0.0607, 0.6823, 0.3331], ["Si", 0.9642, 0.7386, 0.0111], ["O", 0.5823, 0.0559, 0.7004], ["O", 0.3796, 0.6696, 0.6612], ["O", 0.7676, 0.4912, 0.7001], ["O", 0.6378, 0.3445, 0.812], ["O", 0.8137, 0.1693, 0.7736], ["O", 0.6419, 0.5814, 0.4756], ["Si", 0.171, 0.7405, 0.3901], ["La", 0.1786, 0.0568, 0.7704], ["Si", 0.9179, 0.2191, 0.8596], ["O", 0.6512, 0.5986, 0.9404], ["Si", 0.2122, 0.3253, 0.9505], ["O", 0.2771, 0.7228, 0.3038], ["La", 0.6611, 0.17, 0.921], ["La", 0.4115, 0.3457, 0.4968], ["Si", 0.3947, 0.7958, 0.332], ["O", 0.081, 0.1907, 0.6522], ["O", 0.6592, 0.7541, 0.6383], ["O", 0.2495, 0.167, 0.1939], ["O", 0.3131, 0.4577, 0.6807], ["La", 0.6962, 0.2961, 0.2413], ["O", 0.1164, 0.2733, 0.0432], ["O", 0.3632, 0.0263, 0.6978], ["O", 0.526, 0.776, 0.0535], ["La", 0.1277, 0.3827, 0.7022], ["O", 0.4421, 0.1602, 0.3825], ["O", 0.7731, 0.4067, 0.3857], ["O", 0.3675, 0.9253, 0.309], ["Si", 0.8507, 0.0321, 0.7928], ["O", 0.1314, 0.5239, 0.1658], ["La", 0.5156, 0.439, 0.9595], ["O", 0.1594, 0.4489, 0.9199], ["O", 0.147, 0.8755, 0.4106], ["La", 0.7387, 0.7813, 0.8364], ["O", 0.8372, 0.9347, 0.7012], ["O", 0.8783, 0.6733, 0.762], ["O", 0.3744, 0.5705, 0.8705], ["Si", 0.7099, 0.6922, 0.524], ["Si", 0.1042, 0.3372, 0.3825], ["La", 0.2565, 0.6103, 0.0392], ["La", 0.9178, 0.0046, 0.064], ["O", 0.5812, 0.9875, 0.0305], ["O", 0.7776, 0.9915, 0.9029], ["O", 0.9496, 0.8317, 0.9096], ["Si", 0.0054, 0.1705, 0.5394], ["O", 0.5591, 0.2681, 0.0694], ["Si", 0.6588, 0.0011, 0.1521], ["Si", 0.8726, 0.5743, 0.6652], ["O", 0.2115, 0.2453, 0.8398], ["O", 0.4562, 0.5723, 0.1102], ["O", 0.0526, 0.643, 0.9675], ["O", 0.9244, 0.5544, 0.2241], ["O", 0.9765, 0.0822, 0.8466], ["O", 0.5474, 0.8521, 0.8446], ["O", 0.871, 0.2246, 0.9871], ["O", 0.2071, 0.687, 0.5141], ["Si", 0.5348, 0.6766, 0.1491], ["La", 0.2653, 0.0752, 0.3685], ["O", 0.9702, 0.8095, 0.1283], ["O", 0.8421, 0.6647, 0.0201], ["O", 0.7662, 0.4513, 0.0712], ["O", 0.7454, 0.8979, 0.1745], ["O", 0.224, 0.7981, 0.0571], ["Si", 0.7324, 0.5818, 0.0485], ["O", 0.7209, 0.788, 0.4272], ["La", 0.3985, 0.1442, 0.0573], ["O", 0.6745, 0.141, 0.3824], ["Si", 0.5521, 0.0773, 0.373], ["O", 0.0035, 0.5341, 0.6626], ["O", 0.4627, 0.1499, 0.8655], ["Si", 0.3969, 0.5497, 0.7372], ["O", 0.9257, 0.897, 0.4335], ["O", 0.5538, 0.0311, 0.2375], ["O", 0.071, 0.2975, 0.2539], ["O", 0.0901, 0.474, 0.3814], ["Si", 0.2423, 0.8969, 0.967], ["O", 0.6707, 0.6402, 0.1625], ["O", 0.3805, 0.9328, 0.9753], ["La", 0.8468, 0.7484, 0.2809], ["O", 0.0778, 0.0685, 0.4686], ["Si", 0.6432, 0.4285, 0.704], ["O", 0.8394, 0.6411, 0.5473], ["O", 0.1886, 0.0231, 0.9762], ["O", 0.499, 0.7367, 0.2672], ["O", 0.8815, 0.1235, 0.5534], ["O", 0.0385, 0.095, 0.1766], ["Si", 0.4632, 0.1243, 0.7267], ["La", 0.7545, 0.9879, 0.5162], ["Si", 0.0439, 0.9317, 0.4908], ["La", 0.9769, 0.4474, 0.0298], ["O", 0.0088, 0.2904, 0.4709], ["La", 0.4897, 0.8802, 0.6423], ["O", 0.4096, 0.7683, 0.471], ["O", 0.7368, 0.1112, 0.1268], ["O", 0.2245, 0.2864, 0.4242], ["O", 0.3779, 0.5391, 0.4669], ["O", 0.0719, 0.9025, 0.6229], ["Si", 0.0513, 0.5529, 0.2737], ["La", 0.0656, 0.7449, 0.7513], ["O", 0.433, 0.2334, 0.6522], ["O", 0.6255, 0.3837, 0.5728], ["Si", 0.5077, 0.8821, 0.9708], ["O", 0.5503, 0.9762, 0.4671], ["O", 0.2095, 0.8527, 0.8376]]}, "structure_after_r2scan": {"lattice_angstrom": [[12.192, -0.046, -0.218], [-0.046, 11.584, -0.124], [-0.218, -0.124, 11.506]], "sites_fractional": [["O", 0.5217, 0.5063, 0.7295], ["O", 0.9775, 0.3333, 0.8333], ["O", 0.5566, 0.3933, 0.3545], ["Si", 0.6484, 0.4498, 0.4452], ["O", 0.332, 0.338, 0.0163], ["Si", 0.1279, 0.198, 0.1577], ["Si", 0.3481, 0.6557, 0.5251], ["O", 0.0686, 0.6807, 0.3326], ["Si", 0.9577, 0.7385, 0.0197], ["O", 0.5718, 0.0678, 0.7212], ["O", 0.3868, 0.6735, 0.6633], ["O", 0.7544, 0.4965, 0.7029], ["O", 0.6367, 0.3436, 0.8122], ["O", 0.8176, 0.1654, 0.7731], ["O", 0.6279, 0.587, 0.4768], ["Si", 0.1786, 0.741, 0.3867], ["La", 0.1795, 0.0599, 0.7697], ["Si", 0.9196, 0.2162, 0.8643], ["O", 0.6523, 0.5946, 0.939], ["Si", 0.2137, 0.3286, 0.95], ["O", 0.2784, 0.7221, 0.2984], ["La", 0.6591, 0.1666, 0.912], ["La", 0.4119, 0.3481, 0.4896], ["Si", 0.3948, 0.795, 0.3293], ["O", 0.0715, 0.1888, 0.6554], ["O", 0.6602, 0.7654, 0.6334], ["O", 0.2539, 0.1688, 0.195], ["O", 0.3026, 0.4649, 0.6746], ["La", 0.6959, 0.3011, 0.2371], ["O", 0.1214, 0.2709, 0.0369], ["O", 0.3597, 0.034, 0.6943], ["O", 0.5339, 0.7735, 0.0574], ["La", 0.1207, 0.3873, 0.6991], ["O", 0.4425, 0.1548, 0.381], ["O", 0.7625, 0.4198, 0.39], ["O", 0.3701, 0.9259, 0.3044], ["Si", 0.8537, 0.0273, 0.7937], ["O", 0.1351, 0.5196, 0.1662], ["La", 0.5072, 0.4328, 0.9565], ["O", 0.1605, 0.4534, 0.9206], ["O", 0.1519, 0.8773, 0.4083], ["La", 0.7336, 0.7753, 0.8401], ["O", 0.844, 0.9319, 0.6942], ["O", 0.8708, 0.6739, 0.7642], ["O", 0.3727, 0.5711, 0.8731], ["Si", 0.7046, 0.6957, 0.5199], ["Si", 0.1118, 0.3333, 0.3828], ["La", 0.2573, 0.6086, 0.0445], ["La", 0.9059, 0.0063, 0.0755], ["O", 0.5849, 0.9853, 0.0254], ["O", 0.7771, 0.9882, 0.8991], ["O", 0.9405, 0.8342, 0.9191], ["Si", 0.005, 0.1698, 0.5331], ["O", 0.5614, 0.2703, 0.0699], ["Si", 0.6587, 0.9993, 0.1531], ["Si", 0.8609, 0.5717, 0.6653], ["O", 0.2136, 0.2525, 0.8318], ["O", 0.4573, 0.5689, 0.1092], ["O", 0.0425, 0.6435, 0.9744], ["O", 0.9359, 0.5418, 0.2271], ["O", 0.9756, 0.0779, 0.8539], ["O", 0.5499, 0.8417, 0.8419], ["O", 0.8753, 0.225, 0.9935], ["O", 0.2158, 0.6882, 0.5124], ["Si", 0.5373, 0.6723, 0.1526], ["La", 0.2661, 0.0715, 0.3689], ["O", 0.9685, 0.8112, 0.1404], ["O", 0.8369, 0.6671, 0.0323], ["O", 0.771, 0.4487, 0.0741], ["O", 0.7455, 0.8985, 0.1799], ["O", 0.2342, 0.8023, 0.0596], ["Si", 0.7317, 0.5777, 0.0508], ["O", 0.7234, 0.7863, 0.4183], ["La", 0.402, 0.1435, 0.0637], ["O", 0.67, 0.1438, 0.3827], ["Si", 0.5524, 0.0771, 0.3736], ["O", 0.9862, 0.5291, 0.664], ["O", 0.4548, 0.1668, 0.8727], ["Si", 0.3919, 0.5507, 0.737], ["O", 0.9329, 0.8893, 0.4249], ["O", 0.5551, 0.0256, 0.2353], ["O", 0.0775, 0.292, 0.2505], ["O", 0.1041, 0.4725, 0.3858], ["Si", 0.2527, 0.8994, 0.9672], ["O", 0.6679, 0.6322, 0.1673], ["O", 0.3887, 0.9223, 0.9663], ["La", 0.8537, 0.7365, 0.2841], ["O", 0.077, 0.0685, 0.4627], ["Si", 0.6348, 0.4299, 0.7049], ["O", 0.8274, 0.6386, 0.545], ["O", 0.2202, 0.0348, 0.9769], ["O", 0.4972, 0.7337, 0.271], ["O", 0.8832, 0.1266, 0.5338], ["O", 0.0524, 0.0865, 0.1647], ["Si", 0.4539, 0.1354, 0.7321], ["La", 0.7617, 0.9846, 0.5024], ["Si", 0.0479, 0.9298, 0.4841], ["La", 0.9775, 0.4426, 0.031], ["O", 0.0173, 0.2933, 0.4697], ["La", 0.4939, 0.8876, 0.6439], ["O", 0.4081, 0.7735, 0.472], ["O", 0.7338, 0.1119, 0.1291], ["O", 0.226, 0.2803, 0.4301], ["O", 0.3805, 0.542, 0.4611], ["O", 0.0729, 0.9034, 0.6198], ["Si", 0.0606, 0.5479, 0.2756], ["La", 0.0465, 0.7549, 0.7569], ["O", 0.4318, 0.2441, 0.653], ["O", 0.6173, 0.3847, 0.5698], ["Si", 0.5116, 0.8753, 0.9691], ["O", 0.5586, 0.9772, 0.4709], ["O", 0.1992, 0.8561, 0.8398]]}, "run_times": ["r²SCAN and HSE06 on the channel's crystal in our DFT code (4 atoms): 11 s on 16 vCPUs (Intel Xeon).", "melt, quench and vibrations of the glass with PET-MAD, 6 runs (112 atoms): 1,949 to 2,708 s each on 4 vCPUs (AMD EPYC).", "r²SCAN relaxation of the glass in our DFT code, 6 runs (112 atoms): 209 to 543 s each on 16 vCPUs (AMD EPYC).", "levels of the glass in our DFT code, once with HSE06 and twice with dielectric-dependent PBE0, 6 runs (112 atoms): 307 to 638 s each on 16 vCPUs (AMD EPYC).", "melt and quench of the insulator on the channel with PET-MAD, 10 runs (289 atoms): 918 to 1,954 s each on 16 vCPUs (AMD EPYC, Intel Xeon).", "r²SCAN relaxation of the stack in our DFT code, 10 runs (379 atoms): 397 to 1,774 s each on 16 vCPUs (AMD EPYC, Intel Xeon)."]}